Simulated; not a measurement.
{"formula": "Pt5Se4", "space_group": "P2_1/c", "property": "relaxed structure and ground state", "method": {"name": "optB88-vdW", "program": "VASP 6.6.1", "in_general": "The crystal is relaxed with density functional theory in VASP, a plane-wave PAW code, using optB88-vdW, a nonlocal van der Waals functional, with spin. DFT starts from a learned potential's guess (PET-MAD or PET-OMat) where that lies near the starting structure, and from the starting structure too where the guess goes far. A few collinear magnetic orders are tried wherever a moment survives, and the relaxation keeps the starting symmetry unless such an order lowers it. All this is at 0 K, for perfectly ordered crystals, without zero-point energy, spin–orbit coupling or a Hubbard U. VASP gives the energies, forces and stresses, and our own optimiser moves the atoms and the cell, with the stress corrected for the finite cutoff."}, "values": {"volume_Å3_per_atom": 19.34, "density_g_per_cm3": 12.32, "formation_energy_eV_per_atom": -0.305, "band_gap_eV": 0.0, "magnetic_order": "none"}, "structure": {"cell": {"a": 6.684, "b": 4.691, "c": 11.33, "beta": 101.47}, "sites": [["Pt", "2a", 0, 0, 0], ["Pt", "4e", 0.2231, 0.1625, 0.6723], ["Pt", "4e", 0.3314, 0.6674, 0.0021], ["Se", "4e", 0.0889, 0.1357, 0.3613], ["Se", "4e", 0.4847, 0.5381, 0.3554]], "relaxed_in": "optB88-vdW", "starting_structure": "a measured one from the Crystallography Open Database", "before_relaxation": {"space_group": "P2_1/c", "cell": {"a": 6.577, "b": 4.61, "c": 11.122, "beta": 101.59}, "sites": [["Pt", "2a", 0, 0, 0], ["Pt", "4e", 0.223, 0.163, 0.674], ["Pt", "4e", 0.331, 0.67, 0.003], ["Se", "4e", 0.089, 0.132, 0.364], ["Se", "4e", 0.491, 0.532, 0.359]]}}, "measured": ["Measured at an unlisted temperature: a = 6.577 Å, b = 4.610 Å, c = 11.122 Å and β = 101.59° (Matković and Schubert, Journal of the Less Common Metals, 1977; COD 9012387). The relaxed volume is 5.4% larger. In the measured cell, the relaxed fractional coordinates put every atom within 0.06 Å of its measured place."], "notes_on_the_results": {"notes": ["Relaxed Pt₅Se₄: space group P2_1/c, 18 atoms in the primitive cell, 19.34 Å³ per atom, 12.32 g/cm³", "Neighbours: Pt1 has 2 Se at 2.47 Å and 4 Pt (2 at 2.71 and 2 at 2.72 Å). Pt2 has 4 Se (2 at 2.48, 1 at 2.61 and 1 at 2.66 Å) and 2 Pt at 2.68 and 2.72 Å [PtSe₄, with angles of 77 to 164°]. Pt3 has 3 Se (1 at 2.48, 1 at 2.52 and 1 at 2.53 Å) and 3 Pt (1 at 2.68, 1 at 2.71 and 1 at 2.76 Å). Se1 has 4 Pt (1 at 2.47, 2 at 2.48 and 1 at 2.66 Å). Se2 has 4 Pt at 2.48 to 2.61 Å.", "Formation energy: −0.305 eV per atom, from fcc Pt (space group Fm-3m) and trigonal Se (space group P3_121).", "Magnetism: no moments. No lower state came from starting with parallel spins.", "Band gap (optB88-vdW): none, so it is a metal. The density of states at the Fermi level, averaged over about 0.1 eV, is 0.30 per eV per atom."]}, "run_times": {"this_calculation": ["VASP, optB88-vdW single point, 4 runs (18 atoms): from 61 s (72 k-points, light settings) to 4.0 min (144 k-points) on 32 vCPUs (AMD EPYC), summing to 9.1 min.", "The learned potential PET-OMat, finite-difference Hessian to precondition DFT's relaxation (18 atoms): 8 s on 4 vCPUs (AMD EPYC).", "VASP, optB88-vdW relaxation (18 atoms, 72 k-points, 4 steps): 4.8 min on 32 vCPUs (AMD EPYC).", "VASP, optB88-vdW single point with band energies (18 atoms, 144 k-points, bands at 124 k-points): 7.5 min on 32 vCPUs (AMD EPYC).", "Together these used 11 vCPU-hours."]}}